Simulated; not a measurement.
{"formula": "CeRhTe", "space_group": "F-43m", "property": "refractive index and optical absorption", "method": {"name": "r²SCAN by independent particles, moved to HSE06's gap, without excitons, local fields, phonons or spin–orbit coupling", "program": "dft", "known_error": "We have no test on magnets, and in our tests on 54 other crystals with direct gaps over 1.2 eV, it missed the refractive index measured below the gap by 3% on average."}, "notes": ["Spin–orbit coupling, which is left out, splits a partly filled f shell, and may change the gap and this spectrum markedly.", "The onsets share the error of HSE06's gap. We have no test on such magnets, and in our tests on 44 magnetic insulators of 3d metals HSE06 missed the measured gap by 0.7 eV on average.", "The remaining notes are on the crystal's structure and ground state.", "r²SCAN leaves the 4f electron of trivalent Ce at the Fermi level, which can make an insulator a metal. A partly filled 4f shell has several states in r²SCAN, and a calculation can end in one that is up to 0.1 eV per atom above the lowest.", "Beside the open 4f shell of trivalent Ce, Eu or Yb, the gap in r²SCAN usually opens at the 4f levels, and was 4 to 8 times too narrow in our tests on five oxides.", "r²SCAN can choose the wrong magnetic order, or give one to a crystal that really has none."], "caution": "Some of these results are doubtful; see the notes after them.", "structure": {"cell": {"a": 6.669}, "sites": [["Ce", "4a", 0, 0, 0], ["Rh", "4c", 0.25, 0.25, 0.25], ["Te", "4b", 0.5, 0.5, 0.5]], "relaxed_in": "r²SCAN", "starting_structure": "a calculated one from the Alexandria database"}, "values": {"refractive_index_at_long_wavelengths": 3.7, "electronic_permittivity": 13.7, "refractive_index_at_589_nm": 4.0, "abbe_number": null, "onset_of_direct_absorption_at_1_per_μm_eV": 1.52, "onset_above_band_gap_eV": 0.26, "onset_of_direct_absorption_at_10_per_μm_eV": 1.52, "direct_absorption_at_589_nm_per_μm": 13, "efficiency_of_an_ideal_solar_cell_0.5_μm_thick_by_direct_absorption_percent": 24.9}, "ground_state": {"method": "r²SCAN", "program": "dft", "energy_above_hull_meV_per_atom": 49, "magnetic_order": "ferromagnetic"}, "notes_on_the_results": {"notes": ["Every transition is moved up by 1.07 eV, which makes the least direct gap 1.52 eV, as in HSE06. The band gap in HSE06 is 1.25 eV, and without phonons nothing is absorbed between the two.", "The transition across r²SCAN's least direct gap, at W, is weak: its Kane energy 2|p|²/m is 0.08 eV, as a mean over polarisations. The first transition at that point whose mean Kane energy is 1 eV or more lies 2.37 eV higher. But absorption is strong just above that gap, so the transition across the least direct gap doesn't describe the edge.", "Up to 9 eV, the mean ε₂, smoothed by 0.1 eV, has 5 peaks, of which the lowest in energy and the most prominent are 8.9 at 1.6 eV, 15 at 3.2 eV, 14 at 4.5 eV and 14 at 5.1 eV.", "Light of 589 nm lies above the direct gap, so the index there is the real part of a complex one, which we haven't tested and which can change fast with the wavelength. The index rises by 0.4238 from 656 to 486 nm, for an Abbe number of 7.1, which doesn't count, since the crystal absorbs at or near those wavelengths.", "Sunlight (AM1.5G) offers 37.4 mA/cm² above the band gap of 1.25 eV, of which a film 500 nm thick on a mirror, with no reflection at its front, absorbs 28.5 by direct transitions. With only the radiative loss of a perfect absorber with that gap, a film's efficiency would be 24.9%. That is as uncertain as the absorption near the edge.", "The shift exceeds the gap that it corrects, so the strength of the absorption near the edge is uncertain. Where that absorption is strong, the index is uncertain too, even at long wavelengths. In a magnet one shift for all transitions is crude, and those within an ion's own shell, which colour many such crystals, are missing. If p, d or f levels of Te form a band edge, spin–orbit coupling mixes them, which can brighten a weak or forbidden transition, though not one that parity forbids. r²SCAN misplaces the f levels of Ce, so the transitions from or to them are unreliable."]}, "run_times": {"this_property": ["HSE06 single point with band energies (3 atoms, 5×5×5 k-mesh, bands at 7 k-points, spin-polarised): 64 s on 16 vCPUs (Intel Xeon).", "r²SCAN single point with independent-particle optics, 2 runs (3 atoms, 8×8×8 k-mesh, spin-polarised): 15 s (1 k-point for the optics, 22 empty bands) and 2.1 min (32 empty bands, k·p interpolation between the k-points) on 4 vCPUs (Intel Xeon).", "Together these used 26 vCPU-minutes."]}}